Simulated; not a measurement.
{"material": "amorphous As₃₆Ga₆Te₅₈", "nominal_atomic_percent": {"As": 36.0, "Ga": 6.0, "Te": 58.0}, "how_its_cells_were_made": "A learned potential (a NEP) cooled 6 melts of about 100 atoms (starting temperature 1200 K) at 0.7 K/ps, under 0.3 GPa, and another, PET-MAD, annealed them. VASP, in r²SCAN+rVV10 without spin, then relaxed each glass's atoms and volume at 0 K. The melts were cooled under a load, which was chosen to bring six trial glasses near their measured densities. So fast a quench leaves more disorder than a real glass has, and the composition may really crystallise or unmix.", "cell": "Number 1 of 6. One cell's values scatter about the glass's.", "atoms_in_the_cell": {"As": 36, "Ga": 6, "Te": 58}, "structure": {"method": "A learned potential's quench, last relaxed in r²SCAN+rVV10 by our DFT code.", "cubic_cell_side_angstrom": 14.789, "positions_angstrom": {"As": [[14.48, 14.17, 10.17], [1.79, 8.3, 10.82], [4.65, 1.14, 13.55], [0.04, 7.12, 3.73], [1.86, 14.57, 11.33], [10.11, 3.16, 2.83], [10.09, 6.02, 9.65], [13.06, 8.5, 4.77], [1.24, 5.2, 13.02], [10.34, 6.8, 13.01], [2.18, 3.3, 14.31], [8.18, 0.81, 0.25], [9.51, 12.48, 8.83], [6.37, 12.24, 13.5], [14.38, 9.62, 6.6], [1.72, 0.84, 4.66], [10.11, 14.03, 0.0], [1.11, 7.15, 14.57], [6.68, 8.82, 7.72], [9.88, 8.06, 7.03], [7.42, 12.01, 10.01], [12.0, 6.51, 11.17], [4.12, 4.57, 0.2], [9.49, 13.22, 4.93], [4.94, 6.81, 5.38], [7.45, 0.56, 6.92], [14.39, 11.79, 10.94], [9.59, 6.44, 1.24], [5.5, 1.69, 8.01], [5.64, 2.6, 0.52], [10.53, 4.19, 0.59], [7.59, 9.33, 14.35], [13.74, 13.28, 6.31], [0.75, 13.77, 7.95], [0.6, 11.9, 13.28], [1.3, 12.08, 4.48]], "Ga": [[4.63, 2.75, 11.66], [6.54, 11.96, 2.47], [12.45, 14.3, 3.39], [2.45, 4.27, 3.6], [13.47, 7.9, 8.13], [2.01, 6.06, 7.16]], "Te": [[11.01, 12.4, 11.02], [6.94, 0.07, 12.77], [2.75, 10.4, 3.04], [9.94, 9.4, 13.04], [6.74, 4.05, 4.1], [12.97, 3.19, 9.36], [5.84, 12.42, 7.98], [0.7, 14.52, 13.7], [4.36, 8.45, 8.8], [11.84, 6.34, 6.68], [7.61, 14.21, 3.34], [13.4, 2.45, 11.98], [0.92, 3.22, 1.79], [4.29, 11.77, 11.84], [10.76, 0.02, 12.35], [8.41, 3.01, 6.19], [4.43, 14.44, 9.29], [7.25, 6.73, 0.2], [14.32, 9.61, 2.55], [8.64, 10.68, 1.51], [4.33, 1.01, 2.15], [12.26, 9.49, 0.49], [11.72, 0.94, 1.25], [8.96, 0.25, 9.06], [8.96, 2.99, 13.65], [1.64, 10.67, 9.67], [4.58, 9.07, 12.35], [4.67, 5.23, 12.53], [2.31, 2.23, 10.46], [0.5, 6.32, 9.29], [12.5, 11.26, 7.44], [12.55, 3.57, 3.71], [7.8, 6.42, 7.42], [3.38, 8.48, 14.78], [13.54, 4.56, 13.71], [0.89, 1.46, 7.08], [8.2, 11.04, 5.75], [2.93, 8.45, 6.35], [9.27, 5.6, 3.77], [4.7, 12.32, 0.65], [9.34, 8.81, 4.54], [11.28, 12.0, 3.49], [0.3, 13.98, 2.84], [13.02, 12.04, 14.47], [14.7, 8.54, 12.67], [3.94, 6.33, 3.02], [12.96, 5.98, 2.25], [7.59, 9.34, 10.12], [4.23, 2.5, 4.57], [10.24, 3.37, 9.41], [0.55, 4.74, 5.44], [8.27, 6.06, 11.57], [5.22, 10.68, 4.38], [4.33, 4.85, 7.03], [12.09, 0.53, 5.82], [3.32, 13.61, 5.17], [12.1, 8.93, 10.11], [6.62, 3.02, 9.97]]}}, "density": {"method": "The volume that VASP's r²SCAN+rVV10 gave after the learned potential's quench.", "known_error": "It was about 4% under the measured density in 32 chalcogenide glasses and films.", "g_per_cm3": 5.4}, "thermal_conductivity": {"method": "Calculated by the harmonic theory of Allen and Feldman, in r²SCAN+rVV10 without spin, by our plane-wave PAW DFT code. That relaxed the cell's atoms again at its volume, to 0.003 eV/Å, and found its force constants by perturbation theory, at 420 eV and Γ. They were interpolated to 4×4×4 wavevectors, with the long-ranged forces of the Born charges. A mode's diffusivity sums its couplings to the others by the heat flux, and we gave that sum's delta function a Gaussian's standard deviation of 0.3 meV, which is four spacings of the lower half of the modes. The modes have Bose–Einstein statistics, and the structure is frozen at every temperature. Anharmonicity, the long free paths of sound waves, any electrons' heat and a film's interfaces are left out.", "known_error": "It usually reads low, and it failed its check on changes. For about 35 chalcogenide glasses and films at room temperature, it gave a median of about 0.75 of the measured value, and 0.6 to 1.15 for eight in ten. Most bulk selenides read about 0.7, as did Ge₂Sb₂Te₅, the best-measured film, while one laboratory's films and two Te-rich glasses mostly read high. It followed the changes among bulk Ge–Ga–Se glasses, but among like tellurides it did worse than assuming none. Other temperatures are unchecked, and many such glasses soften or crystallise below 600 K.", "at_300_k_w_per_m_k": 0.139, "along_x_y_and_z_at_300_k_w_per_m_k": [0.142, 0.133, 0.142], "by_temperature_w_per_m_k": {"100 K": 0.13, "150 K": 0.135, "200 K": 0.137, "250 K": 0.138, "300 K": 0.139, "400 K": 0.139, "500 K": 0.14, "600 K": 0.14}}, "dielectric_response": {"method": "Perturbation theory in r²SCAN+rVV10 by our DFT code, on one shifted k-point, with the ions' part from the harmonic modes at Γ. One soft mode can dominate that part in a cell.", "known_error": "These weren't checked against measurements, and defect levels in a quenched cell's gap can inflate them. In 99 chalcogenide cells the electronic constant was a median 6% above that of a method in VASP, and the static one 9%. In this cell, the program warned that the k-points may be too few for this response.", "electronic_dielectric_constant": 15.1, "static_dielectric_constant": 23.8, "mean_born_charges_e": {"As": 0.88, "Ga": 2.41, "Te": -0.79}}, "run_times": ["r²SCAN+rVV10 relaxation, perturbation theory with a field and Allen–Feldman sums in our DFT code (100 atoms): 4,114 s on 16 vCPUs (AMD EPYC)."]}